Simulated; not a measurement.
{"formula": "CoPSe", "space_group": "Pbca", "property": "point defect", "of": {"defect": "F on Se's site"}, "method": {"name": "HSE06 supercell at one k-point, with the atoms held where r²SCAN left them after a search in PBEsol, and corrected for its size", "program": "VASP 6.6.1, with our DFT code for the band gap and the permittivities, our DFT code for the step to the valence-band top, and pydefect 0.10.1 for the correction", "known_error": "Twenty donors' levels were 0.13 eV from measured ones on average, but the eight deeper than 0.1 eV were 0.3 off and the worst 1.2. Any check of this hybrid's levels against measurement, here or in the notes, used r²SCAN's step from the supercell's highest filled level to the valence-band top. None was repeated with the hybrid's own step, which is used here. That step is calculated in our DFT code, and is taken to be the same in VASP."}, "notes": ["Charges from +1 to −1 were calculated, in a supercell of 96 atoms whose images lie 11.3 Å apart. There, at one mean-value k-point, away from Γ, VASP relaxed eleven defect structures with PBEsol, and then, with r²SCAN, the best at each charge that the defect held. A relaxation stops, often at its first step in the second functional, once it is predicted to gain under 4 meV more in the first or 8 meV in the second, and that gain is counted. One that runs out of steps may have up to 50 meV left. The size correction (after Kumagai and Oba) uses a static permittivity of 22 to 23 by axis.", "Only the nearest neighbours are listed, so longer bonds may be left out.", "HSE06 may make the gap of a non-magnetic compound of Co far too wide, as it does pyrite's by over 1 eV, so levels may lie nearer one edge or both than is given."], "caution": "Some of these results are doubtful; see the notes after them.", "values": {"host_band_gap_eV": 1.47, "stable_charges": [1, 0], "further_charges_may_be_stable": true, "transition_levels": [{"charges": "+1/0", "above_valence_band_eV": 0.38, "below_conduction_band_eV": 1.09}]}, "structure": {"cell": {"a": 5.577, "b": 5.659, "c": 11.191}, "sites": [["Co", "8c", 0.0135, 0.1787, 0.1198], ["P", "8c", 0.1264, 0.6807, 0.5648], ["Se", "8c", 0.1184, 0.0703, 0.3237]], "relaxed_in": "r²SCAN", "starting_structure": "a calculated one from the Materials Project"}, "ground_state": {"method": "r²SCAN", "program": "our DFT code", "energy_above_hull_meV_per_atom": 0, "magnetic_order": "none"}, "notes_on_the_results": {"notes": ["VASP then ran HSE06 on three of the defect's structures and on the perfect cell, with the atoms held. Those are the states that were stable in r²SCAN or might become so, and the hybrid hasn't tested any other charge. The valence-band top is the perfect cell's highest level, moved by HSE06's own step from its k-point to the true top, and the gap of 1.5 eV is HSE06's by our DFT code. The step from the perfect cell's highest filled level to the valence-band top is 0.22 eV, by two HSE06 runs in our DFT code on r²SCAN's structures: the perfect supercell at its one k-point, and the crystal's own cell on a k-mesh. Having only one k-point shifts that level, usually downwards through the exact exchange, and counting the step from it cancels that error.", "As the Fermi level rises through the gap, the defect's charge goes from +1 to 0. (+1/0) lies 0.38 eV above the valence-band top and 1.09 eV below the conduction-band bottom. No negative state was found to be stable in the gap (though the crossing (0/−1) lies only 0.37 eV inside the conduction band).", "Counting from the valence-band top, the study from r²SCAN's energies, in the same gap, has (+1/0) at 1.12 eV.", "At a charge of +1, it has 3 Co at 2.14 to 2.63 Å and 1 P at 2.37 Å, where Se had 1 P at 2.33 Å and 3 Co at 2.37 to 2.43 Å. At a charge of 0, with one unpaired electron and 58% of the atoms' spin on one Co, it has 1 P at 1.74 Å and 1 Co at 2.62 Å, where Se had 1 P at 2.33 Å and 3 Co at 2.37 to 2.43 Å (of which 2 Co are now 2.68 Å away), and lies 0.5 Å off the site.", "This method has missed carriers that trap themselves on low-spin Co in its oxides, so it may miss one on Co here, and a level near a band edge may in truth be deeper. At a charge of −1 the extra electrons spread widely from each of the search's usual starting structures that settled in PBEsol, whose conduction band lies too low. So four distorted starting structures were relaxed again at a k-point where that band lies 0.17 eV higher. None gave a settled structure with those electrons localised in the gap. A DX centre isn't ruled out.", "The remaining notes are on the crystal's structure and ground state.", "At its size, the gap in r²SCAN is typically 20 to 40% too narrow, by our tests, and can be under half the real one."]}, "run_times": {"this_property": ["Our DFT code, r²SCAN single point (24 atoms, 24 k-points): 16 s on 4 vCPUs (Intel Xeon).", "Our DFT code, HSE06 single point with band energies (24 atoms, 75 k-points, bands at 6 k-points): 9.3 min on 32 vCPUs (Intel Xeon).", "Our DFT code, r²SCAN single point with band energies (24 atoms, 64 k-points, bands at 4 k-points): 47 s on 4 vCPUs (Intel Xeon).", "Our DFT code, r²SCAN DFPT Γ-point phonons, permittivity and Born charges with their ground state (24 atoms, 64 k-points, further k-points of its own for the field's response): 4.0 min on 16 vCPUs (Intel Xeon).", "pydefect, finite-size charge corrections, 12 runs: 2 to 3 s each on 4 vCPUs, summing to 27 s.", "Our DFT code, HSE06 single point of the perfect supercell for the step to the valence-band top (96 atoms, 1 k-point): 40 s on 16 vCPUs (Intel Xeon).", "Our DFT code, HSE06 single point with band edges for the step to the valence-band top (24 atoms, 75 k-points): 83 s on 16 vCPUs (Intel Xeon).", "Its runs, timed or not, include those on the perfect crystal, and the semilocal search for the defect's structures."]}}